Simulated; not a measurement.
{"property": "migration barrier of a dopant or an impurity", "host": "GaAs", "host_structure": "zinc-blende", "guest": "C", "defect": "interstitial C", "charge": 0, "unpaired_electrons": 2, "choice_of_charge": "A rough first look in r²SCAN tried the charges +4, +2, 0 and −2, and set aside +4, for which it had no lowest form that held its carriers. This one was taken as the lowest of the rest over part of the gap. It needn't be the stable one at a given Fermi level.", "definition": "The highest point of the lowest path that was found on which the guest can travel without end in at least one direction, counted from the defect's lowest form (a form is a relaxed local minimum), at a fixed charge and spin. As for diffusion in equilibrium, the path needn't pass through that form, though a guest that starts there has to get out of it first. The guest may take a host atom's site while that atom stays beside it (within 3.3 Å for the lowest form, unless the path has a lower one, and about 4.7 Å on the way, or 0.3 Å more in the larger cell). It leaves out the energy to form the defect, and any trapping at others.", "method": "Plane-wave PAW DFT in our DFT code, on the host's r²SCAN lattice, with the supercell fixed and all atoms free. Forms were relaxed from many starts and joined by climbing-image elastic bands, in r²SCAN at 420 eV, in 64 sites with 2×2×2 k-points. The search then went on from its low forms and hops in 216 sites with one mean-value k-point. In all it took 171 relaxations and 124 bands in r²SCAN. r²SCAN's barrier is from single points on the deciding structures, at 520 eV with 2×2×2 k-points. HSE06's adds to each of those the change from r²SCAN to HSE06 in the 64-site cell, where both relaxed the forms and the bands. HSE06 had no search of its own. The number of unpaired electrons was held, and a path on which it changes could be lower. There is no zero-point, thermal, spin–orbit or added dispersion term.", "known_errors": "Against measured barriers of interstitials, r²SCAN missed 13 in covalent semiconductors, mostly silicon, by 0.11 eV on average (at worst 0.75 too low); 5 of H, Li and He in TiO₂, SnO₂ and In₂O₃ by 0.42 eV on average (at worst 1.15 too low); and 10 loosely measured ones, most in nitrides, by 0.43 eV on average (at worst 1.15 too low). HSE06 did about as well. None was of a halogen or in HfO₂, ZrO₂ or Al₂O₃, and a measured barrier can include trapping or be along a harder direction. The search can miss a lower form or path. A second one, with other random starts and twice the effort, moved 3 of 97 barriers by over 0.1 eV. VASP, on the same structures, came within 0.02 eV of 18 r²SCAN barriers of closed-shell defects in hosts with a gap, on average, and 0.11 at worst.", "doubts": ["Some of these results are doubtful; see the notes after them."], "migration_barrier_eV": {"r2SCAN": 1.09, "HSE06": 1.12}, "r2SCAN_barrier_is_for_travel": "in all three dimensions", "directions": {"about": "These are r²SCAN's as relaxed, and those by extent count from form A. Directions and planes are in the conventional cell, and stand for their equivalents, which together may span more dimensions than one path does. All but the lowest had a lighter search, and so are upper bounds.", "r2SCAN_barriers_by_extent_of_travel_eV": {"in all three dimensions": 1.05}}, "path": {"about": "Structures and energies here are r²SCAN's as relaxed, before the final single points, and energies count from form A. A letter stands for all of a form's copies by symmetry, and a hop may be taken either way. Up to five of the lowest forms are listed, with those on the path. Other atoms than those named may lie well off their sites.", "forms": {"A": {"r2SCAN_energy_eV": 0.0, "is": "C between the sites. Nearest to the guest are 1 As at 1.84 Å and 2 Ga at 1.96 Å."}, "B": {"r2SCAN_energy_eV": 0.51, "is": "C between the sites. Nearest to the guest are 1 As at 1.81 Å and 1 Ga at 1.87 Å."}, "C": {"r2SCAN_energy_eV": 0.95, "is": "C between the sites. Nearest to the guest are 2 As at 1.91 to 1.92 Å and 1 Ga at 1.92 Å."}, "D": {"r2SCAN_energy_eV": 1.05, "is": "C between the sites. Nearest to the guest are 1 Ga at 1.89 Å and 2 As at 1.92 Å."}}, "hops": [{"hop": 1, "between": ["A", "D"], "largest_moves": "C by 2.1 Å", "r2SCAN_energies_along_it_eV": [0.0, 0.16, 0.52, 0.51, 0.51, 0.59, 1.05, 1.01, 1.0], "is_the_highest": true}], "a_sequence_of_hops_that_repeats": [1, 1], "at_the_highest_saddle": "Nearest to the guest are 1 Ga at 1.87 Å, 1 As at 1.87 Å and 1 As at 2.26 Å."}, "other_spins_with_energies_over_this_lowest_form": [{"unpaired_electrons": 0, "is_a_closed_shell": true, "lowest_form_eV": {"r2SCAN": 0.38, "HSE06": 0.33}, "top_of_its_path_eV": {"r2SCAN": 0.86, "HSE06": 0.87}}], "r2SCAN_as_relaxed_by_sites_in_the_supercell_eV": {"64": 1.08, "216": 1.05, "64, for the larger cell's form and saddle": 1.08}, "structures": {"about": "The cells are the host's r²SCAN ones. The atoms are those within 4.5 Å of the guest, in Å from it, as r²SCAN relaxed them. The saddle needn't lie beside the lowest form.", "space_group": "F-43m (216)", "conventional_cell_ang": [[5.667, 0.0, 0.0], [0.0, 5.667, 0.0], [0.0, 0.0, 5.667]], "supercell_ang": [[0.0, 0.0, 17.001], [17.001, 0.0, 0.0], [0.0, 17.001, 0.0]], "lowest_form": ["C 0.00 0.00 0.00", "As 1.84 -0.04 0.04", "Ga -0.64 1.31 -1.31", "Ga -0.66 -1.31 1.31", "As -1.91 2.89 0.03", "As -1.91 -0.03 -2.89", "As -1.92 0.03 2.89", "As -1.92 -2.89 -0.03", "Ga 2.71 1.59 1.59", "Ga 2.71 -1.58 -1.59", "Ga -3.29 -1.45 -1.45", "Ga -3.29 1.45 1.45", "As 0.96 -2.70 2.70", "As 0.96 2.70 -2.70", "As 1.02 -2.83 -2.83", "As 1.02 2.83 2.83", "Ga -0.41 -4.25 -1.40", "Ga -0.41 1.40 4.25", "Ga -0.41 -1.40 -4.25", "Ga -0.41 4.25 1.40"], "highest_saddle": ["C 0.00 0.00 0.00", "Ga 1.78 0.40 0.40", "As -0.63 -1.25 -1.25", "As -0.29 1.59 1.59", "Ga -1.85 0.31 -2.66", "Ga -1.85 -2.66 0.31", "Ga -1.68 0.28 3.11", "Ga -1.68 3.11 0.28", "As 2.79 -1.18 1.85", "As 2.79 1.85 -1.18", "Ga 1.11 -2.50 -2.50", "As -3.13 1.72 -1.14", "As -3.13 -1.14 1.72", "Ga 1.15 -2.51 3.12", "Ga 1.15 3.12 -2.52", "As -0.27 1.69 -3.94", "As -0.27 -3.94 1.69"]}, "notes_on_the_results": {"doubts": ["The search reached its limit of time before it had tried every likely hop, so a lower path is likelier than usual.", "If the spin changes on the way, to 0 unpaired electrons, the barrier in r²SCAN could be as low as 0.86 eV. The crossing between the spins wasn't calculated.", "If the spin changes on the way, to 0 unpaired electrons, the barrier in HSE06 could be as low as 0.87 eV. The crossing between the spins wasn't calculated."]}, "warnings_in_any_run_including_those_set_aside": {"cutoff_below_recommended": "The cutoff of 420 eV is below the recommended 500 eV.", "lost_moment": "An atom or the cell lost its initial magnetic moment.", "changed_spin": "The magnetic moment of an atom or the cell changed by 0.1 Bohr magnetons between two SCF runs.", "neb_electronic_states": "The barrier may be based on energies from two different electronic states.", "neb_end_point": "The last end point has a residual force of 0.101 eV/Å, so the barrier from this end point is underestimated.", "barrier_in_doubt": "The path is highest at an end point, so it has no barrier, to the accuracy of force_tolerance.", "gap_may_close": "At image 7: The band gap may be spurious or overestimated because this calculation uses exact exchange with too few k-points."}, "run_times": ["a first look at one charge, with several r²SCAN relaxations side by side, in our DFT code (65 atoms): 1,162 s on 16 vCPUs (AMD EPYC).", "a stretch of the search, which is many r²SCAN relaxations and elastic bands, in our DFT code, 15 runs (65 to 217 atoms): 1,417 to 8,041 s each on 32 vCPUs (AMD EPYC, Intel Xeon).", "r²SCAN single point, in our DFT code, 6 runs (65 atoms): 36 to 114 s each on 16 vCPUs (AMD EPYC, Intel Xeon).", "a stretch of the search, which is many r²SCAN relaxations and elastic bands, in our DFT code, 9 runs (65 atoms): 6,048 to 7,864 s each on 16 vCPUs (Intel Xeon).", "r²SCAN single point, at the higher cutoff and on the finer mesh, in our DFT code, 4 runs (217 atoms): 584 to 734 s each on 32 vCPUs (AMD EPYC).", "relaxations in r²SCAN and then in HSE06, in our DFT code, 3 runs (65 atoms): 458 to 916 s each on 16 vCPUs (AMD EPYC, Intel Xeon).", "elastic bands in r²SCAN and then in HSE06, with their ends' relaxations, in our DFT code, 3 runs (65 atoms): 3,012 to 3,845 s each on 32 vCPUs (AMD EPYC).", "HSE06 single point, in our DFT code, 2 runs (65 atoms): 331 to 671 s each on 16 vCPUs (AMD EPYC, Intel Xeon).", "r²SCAN single point, at the higher cutoff and on the finer mesh, in our DFT code, 3 runs (217 atoms): 644 to 1,095 s each on 16 vCPUs (Intel Xeon).", "elastic bands in r²SCAN and then in HSE06, with their ends' relaxations, in our DFT code (65 atoms): 4,696 s on 16 vCPUs (Intel Xeon).", "r²SCAN single points that test a closed shell against spin-polarised states, in our DFT code (217 atoms): 794 s on 32 vCPUs (Intel Xeon).", "r²SCAN and HSE06 single points that test a closed shell against spin-polarised states, in our DFT code, 2 runs (65 atoms): 2,726 to 4,660 s each on 16 vCPUs (Intel Xeon).", "r²SCAN and HSE06 single points that test a closed shell against spin-polarised states, in our DFT code, 2 runs (65 atoms): 1,371 to 2,201 s each on 32 vCPUs (Intel Xeon)."]}